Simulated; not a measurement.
{"formula": "La3Ni3Zn", "space_group": "Cmcm", "property": "vacancy", "of": {"defect": "Zn vacancy", "ends_as": "Ni on Zn's site beside a vacancy of Ni", "charge": 0}, "method": {"name": "r²SCAN supercell, relaxed in a fixed cell", "program": "dft", "known_error": "In 25 pure metals the vacancy's energy was 0.3 eV from the measured one on average and up to 1.1 eV off; no alloy or metallic compound was checked, and of magnetic compounds only two oxides, whose O vacancies were 0.3 and 0.9 eV too high."}, "notes": ["It is in a supercell of 70 atoms that repeats every 10.1 Å.", "In the compound the chemical potential of Zn is at most its element's, and wherever it is lower, the vacancy costs less by as much."], "values": {"formation_energy_with_its_atom_put_in_its_element_eV": 1.32, "the_same_with_no_atom_moved_eV": 1.83, "element_as": "hcp Zn (space group P6_3/mmc)", "change_of_net_moment_muB": 0.0}, "structure": {"cell": {"a": 4.284, "b": 10.061, "c": 13.655}, "sites": [["La", "4c", 0, 0.0067, 0.25], ["La", "8f", 0, 0.2877, 0.1043], ["Ni", "4c", 0, 0.7034, 0.25], ["Ni", "8f", 0, 0.4286, 0.5829], ["Zn", "4a", 0, 0, 0]], "relaxed_in": "r²SCAN", "starting_structure": "a calculated one from the Materials Project"}, "ground_state": {"method": "r²SCAN", "program": "dft", "energy_above_hull_meV_per_atom": 0, "magnetic_order": "none"}, "notes_on_the_results": {"notes": ["Relaxing moves the nearest atoms: 4 Ni by between 2.38 Å inwards and 0.16 Å outwards. One Ni atom moves into the empty site and leaves its own, so the defect is an antisite beside a vacancy of Ni. The distances that shorten by 0.4 Å or more, to under 3.6 Å, are 1 La–Ni from 4.92 to 3.05 Å, 3 La–Ni from 5.14 to 3.28 Å, 1 Ni–Ni from 5.06 to 2.48 Å and 1 Ni–Ni from 4.28 to 2.50 Å.", "A learned potential (PET-OMat) gave DFT its first guess. It also pushed the atoms around this vacancy to look for other minima, and the lowest that it reached in that way led DFT to the form that counts. Such a search can miss a still lower one. Also relaxed: the same site from its first guess, 0.41 eV higher (its largest move is La's 0.15 Å). That comparison is only on the relaxation's coarser k-points."]}, "run_times": {"this_property": ["The learned potential PET-OMat, relaxations of a supercell with a vacancy (69 atoms, 1 defect position): 48 s on 16 vCPUs (Intel Xeon).", "r²SCAN relaxation in a fixed cell, 3 runs (18 k-points): from 2.9 min (69 atoms, 6 steps) to 5.2 min (70 atoms, 5 steps) on 16 vCPUs (Intel Xeon), summing to 11 min.", "r²SCAN single point, 7 runs: from 56 s (69 atoms, 18 k-points) to 15 min (69 atoms, 18 k-points, spin-polarised) on 16 vCPUs, summing to 45 min.", "r²SCAN single point (14 atoms, 90 k-points): 41 s on 4 vCPUs (Intel Xeon).", "Together these used 15 vCPU-hours.", "Its runs, timed or not, include those on the perfect crystal, but not any shared ones behind its element's energy."]}}